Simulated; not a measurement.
{"material": "amorphous La₀.₆Dy₀.₄O₁.₅ on 4H-SiC", "family": "amorphous insulators on GaN and silicon carbide", "design": {"channel": "4H-SiC", "host": "La", "guest": "Dy", "share": 0.4, "nitrogen": 0}, "what": "one periodic stack of amorphous La₀.₆Dy₀.₄O₁.₅ and 4H-SiC(0001), with two interfaces", "formula": "Dy14La20C120H24O63Si120", "method": "Quenched from the melt with the learned potential PET-MAD, and partly relaxed in r²SCAN (our DFT code) with the channel's inner planes held. The barriers use this stack's line-up, HSE06 edges for the channel, and dielectric-dependent PBE0 edges for the vibrating glass. The channel is two mirrored halves, whose backs are capped with hydrogen and face each other across a gap.", "check_against_measurements": {"summary": "Barriers for holes were compared with 18 photoemission values from three groups, mostly of simple oxides on GaN. A change of insulator within one group's values was 0.63 eV off, against 1.03 eV for predicting no change, but among the metal oxides alone it was hardly better than predicting no change. Barriers for electrons failed the same check (1.6 eV off, no better than no change), and oxynitrides, the interface's own dipole and the other properties are unchecked.", "properties": {"barrier for holes": {"bar": "missed, with an error in a change of 0.63 eV, where 0.5 was allowed and predicting no change gives 1.03", "least_change_taken_as_resolved": "0.65 eV"}}, "failed": {"barrier for electrons": "an error in a change of 1.63 eV, against a bar of 0.50 and 1.60 for predicting no change"}}, "known_limit": "Against 12 measured cases on GaN and SiC, ten of this method's conduction edges were within about 0.8 eV, as often high as low. MgO's was about 3 eV too low, and that of an oxide of Al and Ti 1.5 eV too high. So a change in the barrier for electrons between insulators was no better than predicting none. Where our DFT code holds a lanthanide's 4f shell in the core, it uses pslibrary's PAW files with an added f projector. That projector was set by agreement with VASP, so a repeat in VASP isn't wholly independent.", "caveats": ["The learned potential treated Dy as Y. DFT has Dy with its 4f shell in the core, so the edges leave out any 4f levels.", "By our own rule, a cell is partly crystallised if its cations' strongest Bragg peak is over half a perfect crystal's. Glassy ones have 0.15 to 0.4 of it, and some lie between.", "The hybrid's gaps of these glasses can miss those of real films by about 2 eV either way. Silica's is 9.9 eV against a measured 8.9 (Afanas'ev and Stesmans, 2000), and MgO's barriers on GaN are 2.3 eV for holes and 0.1 for electrons, against a measured 1.2 and 2.8 (Supardan and colleagues, 2019)."], "caution": "Some of these results are doubtful; see the notes after them.", "quench_ps": 13.8, "partly_crystallised": false, "strongest_bragg_peak_of_the_cations": 0.45, "barriers_ev": {"electrons": -0.051, "holes": 2.183}, "r2scan_gap_at_one_k_point_ev": 1.114, "largest_force_left_ev_angstrom": 0.1, "structure_from_learned_potential": {"lattice_angstrom": [[9.228, 5.328, 0.0], [-9.228, 5.328, 0.0], [0.0, 0.0, 45.827]], "sites_fractional": [["Si", 0.0019, 0.5045, 0.5976], ["Si", 0.1669, 0.8335, 0.5993], ["Si", 0.0004, 0.0011, 0.5995], ["Si", 0.1704, 0.3334, 0.5921], ["Si", 0.3307, 0.6629, 0.5972], ["Si", 0.3353, 0.1671, 0.5988], ["Si", 0.5037, 0.5028, 0.5991], ["Si", 0.6665, 0.8372, 0.5982], ["Si", 0.4976, 0.9969, 0.5988], ["Si", 0.6679, 0.3316, 0.5995], ["Si", 0.8316, 0.6667, 0.5988], ["Si", 0.8415, 0.1696, 0.5978], ["C", 0.167, 0.6687, 0.5838], ["C", 0.3331, 0.0001, 0.5847], ["C", 0.1679, 0.1648, 0.5838], ["C", 0.3376, 0.5006, 0.5833], ["C", 0.4978, 0.8318, 0.5841], ["C", 0.5021, 0.3343, 0.585], ["C", 0.6672, 0.6691, 0.5845], ["C", 0.8358, 0.0014, 0.5841], ["C", 0.6688, 0.1651, 0.5853], ["C", 0.8328, 0.4997, 0.5848], ["C", 0.0, 0.8335, 0.5852], ["C", 0.0039, 0.3381, 0.5832], ["Si", 0.1666, 0.6676, 0.543], ["Si", 0.3332, 0.9998, 0.5435], ["Si", 0.1668, 0.1658, 0.5427], ["Si", 0.3346, 0.5003, 0.5424], ["Si", 0.4996, 0.8333, 0.5432], ["Si", 0.5007, 0.3335, 0.5437], ["Si", 0.6668, 0.6671, 0.5435], ["Si", 0.8335, 0.9998, 0.5433], ["Si", 0.6666, 0.1661, 0.5437], ["Si", 0.8329, 0.5, 0.5435], ["Si", 0.9998, 0.8333, 0.5438], ["Si", 0.0004, 0.3342, 0.5423], ["C", 0.1667, 0.5, 0.5294], ["C", 0.3333, 0.8333, 0.5294], ["C", 0.1667, 1.0, 0.5294], ["C", 0.3333, 0.3333, 0.5294], ["C", 0.5, 0.6667, 0.5294], ["C", 0.5, 0.1667, 0.5294], ["C", 0.6667, 0.5, 0.5294], ["C", 0.8333, 0.8333, 0.5294], ["C", 0.6667, 1.0, 0.5294], ["C", 0.8333, 0.3333, 0.5294], ["C", 0.0, 0.6667, 0.5294], ["C", 0.0, 0.1667, 0.5294], ["Si", 0.1667, 0.5, 0.4881], ["Si", 0.3333, 0.8333, 0.4881], ["Si", 0.1667, 1.0, 0.4881], ["Si", 0.3333, 0.3333, 0.4881], ["Si", 0.5, 0.6667, 0.4881], ["Si", 0.5, 0.1667, 0.4881], ["Si", 0.6667, 0.5, 0.4881], ["Si", 0.8333, 0.8333, 0.4881], ["Si", 0.6667, 1.0, 0.4881], ["Si", 0.8333, 0.3333, 0.4881], ["Si", 0.0, 0.6667, 0.4881], ["Si", 0.0, 0.1667, 0.4881], ["C", 0.1667, 0.6667, 0.4743], ["C", 0.3333, 0.0, 0.4743], ["C", 0.1667, 0.1667, 0.4743], ["C", 0.3333, 0.5, 0.4743], ["C", 0.5, 0.8333, 0.4743], ["C", 0.5, 0.3333, 0.4743], ["C", 0.6667, 0.6667, 0.4743], ["C", 0.8333, 0.0, 0.4743], ["C", 0.6667, 0.1667, 0.4743], ["C", 0.8333, 0.5, 0.4743], ["C", 0.0, 0.8333, 0.4743], ["C", 0.0, 0.3333, 0.4743], ["Si", 0.1667, 0.6667, 0.4332], ["Si", 0.3333, 0.0, 0.4332], ["Si", 0.1667, 0.1667, 0.4332], ["Si", 0.3333, 0.5, 0.4332], ["Si", 0.5, 0.8333, 0.4332], ["Si", 0.5, 0.3333, 0.4332], ["Si", 0.6667, 0.6667, 0.4332], ["Si", 0.8333, 0.0, 0.4332], ["Si", 0.6667, 0.1667, 0.4332], ["Si", 0.8333, 0.5, 0.4332], ["Si", 0.0, 0.8333, 0.4332], ["Si", 0.0, 0.3333, 0.4332], ["C", 1.0, 0.5, 0.4196], ["C", 0.1667, 0.8333, 0.4196], ["C", 0.0, 0.0, 0.4196], ["C", 0.1667, 0.3333, 0.4196], ["C", 0.3333, 0.6667, 0.4196], ["C", 0.3333, 0.1667, 0.4196], ["C", 0.5, 0.5, 0.4196], ["C", 0.6667, 0.8333, 0.4196], ["C", 0.5, 1.0, 0.4196], ["C", 0.6667, 0.3333, 0.4196], ["C", 0.8333, 0.6667, 0.4196], ["C", 0.8333, 0.1667, 0.4196], ["Si", 1.0, 0.5, 0.3782], ["Si", 0.1667, 0.8333, 0.3782], ["Si", 0.0, 0.0, 0.3782], ["Si", 0.1667, 0.3333, 0.3782], ["Si", 0.3333, 0.6667, 0.3782], ["Si", 0.3333, 0.1667, 0.3782], ["Si", 0.5, 0.5, 0.3782], ["Si", 0.6667, 0.8333, 0.3782], ["Si", 0.5, 1.0, 0.3782], ["Si", 0.6667, 0.3333, 0.3782], ["Si", 0.8333, 0.6667, 0.3782], ["Si", 0.8333, 0.1667, 0.3782], ["C", 0.1667, 0.6667, 0.3645], ["C", 0.3333, 0.0, 0.3645], ["C", 0.1667, 0.1667, 0.3645], ["C", 0.3333, 0.5, 0.3645], ["C", 0.5, 0.8333, 0.3645], ["C", 0.5, 0.3333, 0.3645], ["C", 0.6667, 0.6667, 0.3645], ["C", 0.8333, 0.0, 0.3645], ["C", 0.6667, 0.1667, 0.3645], ["C", 0.8333, 0.5, 0.3645], ["C", 0.0, 0.8333, 0.3645], ["C", 0.0, 0.3333, 0.3645], ["H", 0.1667, 0.6667, 0.3411], ["H", 0.3333, 0.0, 0.3411], ["H", 0.1667, 0.1667, 0.3411], ["H", 0.3333, 0.5, 0.3411], ["H", 0.5, 0.8333, 0.3411], ["H", 0.5, 0.3333, 0.3411], ["H", 0.6667, 0.6667, 0.3411], ["H", 0.8333, 0.0, 0.3411], ["H", 0.6667, 0.1667, 0.3411], ["H", 0.8333, 0.5, 0.3411], ["H", 0.0, 0.8333, 0.3411], ["H", 0.0, 0.3333, 0.3411], ["Si", 0.9969, 0.5002, 0.9994], ["Si", 0.1638, 0.8328, 0.9979], ["Si", 0.0016, 0.0042, 0.999], ["Si", 0.1716, 0.3382, 0.9989], ["Si", 0.3349, 0.6696, 0.0], ["Si", 0.3362, 0.1715, 0.9994], ["Si", 0.5039, 0.5079, 0.9998], ["Si", 0.6721, 0.8383, 0.0009], ["Si", 0.4999, 0.9992, 0.9995], ["Si", 0.6645, 0.3291, 0.9995], ["Si", 0.8326, 0.6697, 0.9991], ["Si", 0.8362, 0.1684, 0.0007], ["C", 0.1657, 0.6681, 0.0127], ["C", 0.3323, 0.0004, 0.0122], ["C", 0.1688, 0.17, 0.0129], ["C", 0.3351, 0.5032, 0.0136], ["C", 0.5017, 0.8352, 0.0137], ["C", 0.5017, 0.3372, 0.0131], ["C", 0.6693, 0.6703, 0.0141], ["C", 0.8376, 0.0039, 0.0143], ["C", 0.6666, 0.1652, 0.0137], ["C", 0.8306, 0.5002, 0.0129], ["C", 0.0004, 0.8357, 0.0125], ["C", 0.0033, 0.3365, 0.0131], ["Si", 0.1663, 0.6671, 0.0545], ["Si", 0.3328, 0.9998, 0.0543], ["Si", 0.1669, 0.1672, 0.0545], ["Si", 0.3334, 0.5004, 0.0548], ["Si", 0.5002, 0.8337, 0.0549], ["Si", 0.5004, 0.3341, 0.0546], ["Si", 0.6672, 0.667, 0.055], ["Si", 0.8343, 0.0007, 0.0552], ["Si", 0.6665, 0.1662, 0.0549], ["Si", 0.8326, 0.5, 0.0545], ["Si", 0.0002, 0.8338, 0.0544], ["Si", 0.0009, 0.3341, 0.0547], ["C", 0.1667, 0.5, 0.0686], ["C", 0.3333, 0.8333, 0.0686], ["C", 0.1667, 1.0, 0.0686], ["C", 0.3333, 0.3333, 0.0686], ["C", 0.5, 0.6667, 0.0686], ["C", 0.5, 0.1667, 0.0686], ["C", 0.6667, 0.5, 0.0686], ["C", 0.8333, 0.8333, 0.0686], ["C", 0.6667, 1.0, 0.0686], ["C", 0.8333, 0.3333, 0.0686], ["C", 0.0, 0.6667, 0.0686], ["C", 0.0, 0.1667, 0.0686], ["Si", 0.1667, 0.5, 0.1099], ["Si", 0.3333, 0.8333, 0.1099], ["Si", 0.1667, 1.0, 0.1099], ["Si", 0.3333, 0.3333, 0.1099], ["Si", 0.5, 0.6667, 0.1099], ["Si", 0.5, 0.1667, 0.1099], ["Si", 0.6667, 0.5, 0.1099], ["Si", 0.8333, 0.8333, 0.1099], ["Si", 0.6667, 1.0, 0.1099], ["Si", 0.8333, 0.3333, 0.1099], ["Si", 0.0, 0.6667, 0.1099], ["Si", 0.0, 0.1667, 0.1099], ["C", 0.1667, 0.6667, 0.1236], ["C", 0.3333, 0.0, 0.1236], ["C", 0.1667, 0.1667, 0.1236], ["C", 0.3333, 0.5, 0.1236], ["C", 0.5, 0.8333, 0.1236], ["C", 0.5, 0.3333, 0.1236], ["C", 0.6667, 0.6667, 0.1236], ["C", 0.8333, 0.0, 0.1236], ["C", 0.6667, 0.1667, 0.1236], ["C", 0.8333, 0.5, 0.1236], ["C", 0.0, 0.8333, 0.1236], ["C", 0.0, 0.3333, 0.1236], ["Si", 0.1667, 0.6667, 0.1648], ["Si", 0.3333, 0.0, 0.1648], ["Si", 0.1667, 0.1667, 0.1648], ["Si", 0.3333, 0.5, 0.1648], ["Si", 0.5, 0.8333, 0.1648], ["Si", 0.5, 0.3333, 0.1648], ["Si", 0.6667, 0.6667, 0.1648], ["Si", 0.8333, 0.0, 0.1648], ["Si", 0.6667, 0.1667, 0.1648], ["Si", 0.8333, 0.5, 0.1648], ["Si", 0.0, 0.8333, 0.1648], ["Si", 0.0, 0.3333, 0.1648], ["C", 1.0, 0.5, 0.1784], ["C", 0.1667, 0.8333, 0.1784], ["C", 0.0, 0.0, 0.1784], ["C", 0.1667, 0.3333, 0.1784], ["C", 0.3333, 0.6667, 0.1784], ["C", 0.3333, 0.1667, 0.1784], ["C", 0.5, 0.5, 0.1784], ["C", 0.6667, 0.8333, 0.1784], ["C", 0.5, 1.0, 0.1784], ["C", 0.6667, 0.3333, 0.1784], ["C", 0.8333, 0.6667, 0.1784], ["C", 0.8333, 0.1667, 0.1784], ["Si", 1.0, 0.5, 0.2198], ["Si", 0.1667, 0.8333, 0.2198], ["Si", 0.0, 0.0, 0.2198], ["Si", 0.1667, 0.3333, 0.2198], ["Si", 0.3333, 0.6667, 0.2198], ["Si", 0.3333, 0.1667, 0.2198], ["Si", 0.5, 0.5, 0.2198], ["Si", 0.6667, 0.8333, 0.2198], ["Si", 0.5, 1.0, 0.2198], ["Si", 0.6667, 0.3333, 0.2198], ["Si", 0.8333, 0.6667, 0.2198], ["Si", 0.8333, 0.1667, 0.2198], ["C", 0.1667, 0.6667, 0.2335], ["C", 0.3333, 0.0, 0.2335], ["C", 0.1667, 0.1667, 0.2335], ["C", 0.3333, 0.5, 0.2335], ["C", 0.5, 0.8333, 0.2335], ["C", 0.5, 0.3333, 0.2335], ["C", 0.6667, 0.6667, 0.2335], ["C", 0.8333, 0.0, 0.2335], ["C", 0.6667, 0.1667, 0.2335], ["C", 0.8333, 0.5, 0.2335], ["C", 0.0, 0.8333, 0.2335], ["C", 0.0, 0.3333, 0.2335], ["H", 0.1667, 0.6667, 0.2569], ["H", 0.3333, 0.0, 0.2569], ["H", 0.1667, 0.1667, 0.2569], ["H", 0.3333, 0.5, 0.2569], ["H", 0.5, 0.8333, 0.2569], ["H", 0.5, 0.3333, 0.2569], ["H", 0.6667, 0.6667, 0.2569], ["H", 0.8333, 0.0, 0.2569], ["H", 0.6667, 0.1667, 0.2569], ["H", 0.8333, 0.5, 0.2569], ["H", 0.0, 0.8333, 0.2569], ["H", 0.0, 0.3333, 0.2569], ["O", 0.0875, 0.39, 0.7552], ["O", 0.1856, 0.0926, 0.9107], ["O", 0.8232, 0.6617, 0.6343], ["La", 0.7034, 0.5768, 0.7457], ["O", 0.6309, 0.541, 0.6946], ["O", 0.1678, 0.5684, 0.8512], ["O", 0.9536, 0.3218, 0.8105], ["Dy", 0.5037, 0.3409, 0.6644], ["O", 0.3307, 0.1676, 0.6342], ["O", 0.1814, 0.3411, 0.9625], ["O", 0.8484, 0.3336, 0.9107], ["O", 0.4965, 0.9974, 0.9631], ["La", 0.2879, 0.9865, 0.801], ["Dy", 0.1433, 0.779, 0.7387], ["O", 0.4946, 0.2144, 0.8189], ["O", 0.5983, 0.4567, 0.9088], ["O", 0.5461, 0.7743, 0.8576], ["O", 0.338, 0.6746, 0.9643], ["O", 0.9332, 0.8865, 0.8689], ["O", 0.1927, 0.8232, 0.6922], ["O", 0.9202, 0.3389, 0.6886], ["O", 0.2546, 0.5693, 0.6888], ["O", 0.8744, 0.1915, 0.6324], ["O", 0.0145, 0.0154, 0.6343], ["Dy", 0.385, 0.3641, 0.933], ["La", 0.4222, 0.3733, 0.8031], ["O", 0.8318, 0.6732, 0.963], ["O", 0.8033, 0.4765, 0.8435], ["O", 0.0063, 0.5053, 0.6331], ["O", 0.6831, 0.8448, 0.9658], ["O", 0.2848, 0.7065, 0.7537], ["La", 0.1461, 0.561, 0.7985], ["Dy", 0.7137, 0.7352, 0.6659], ["O", 0.5019, 0.9522, 0.7976], ["O", 0.0066, 0.1882, 0.8737], ["O", 0.4892, 0.9858, 0.6343], ["La", 0.3262, 0.5307, 0.7329], ["La", 0.0068, 0.1876, 0.9304], ["La", 0.9859, 0.1539, 0.7852], ["La", 0.5893, 0.7764, 0.8026], ["O", 0.0695, 0.7512, 0.7904], ["La", 0.1112, 0.3894, 0.6574], ["O", 0.6944, 0.1359, 0.8526], ["O", 0.3563, 0.8253, 0.9098], ["Dy", 0.875, 0.3515, 0.7341], ["O", 0.8417, 0.1689, 0.9649], ["O", 0.9791, 0.662, 0.9092], ["O", 0.3123, 0.6362, 0.6319], ["Dy", 0.7933, 0.4888, 0.9354], ["O", 0.1901, 0.1494, 0.8044], ["O", 0.1577, 0.8302, 0.9612], ["O", 0.5017, 0.1255, 0.9017], ["O", 0.664, 0.3229, 0.635], ["La", 0.5377, 0.9301, 0.7417], ["O", 0.3027, 0.2052, 0.6928], ["La", 0.6931, 0.1331, 0.6662], ["O", 0.8238, 0.9612, 0.8145], ["La", 0.4424, 0.9357, 0.8661], ["Dy", 0.3261, 0.0063, 0.9349], ["O", 0.5732, 0.7318, 0.75], ["O", 0.5066, 0.5232, 0.9641], ["O", 0.5514, 0.9007, 0.6924], ["O", 0.6753, 0.3421, 0.7568], ["O", 0.3656, 0.342, 0.8568], ["Dy", 0.3539, 0.5461, 0.8619], ["Dy", 0.1532, 0.9968, 0.667], ["La", 0.9382, 0.3693, 0.8633], ["O", 0.4398, 0.4011, 0.752], ["Dy", 0.1612, 0.1066, 0.8634], ["La", 0.9519, 0.6194, 0.6736], ["La", 0.5817, 0.3223, 0.8689], ["Dy", 0.4445, 0.2183, 0.7297], ["O", 0.7763, 0.1268, 0.7561], ["O", 0.3343, 0.0038, 0.7487], ["O", 0.667, 0.8494, 0.6333], ["La", 0.1588, 0.6127, 0.9286], ["O", 0.3201, 0.5094, 0.9089], ["O", 0.5895, 0.2306, 0.6959], ["O", 0.359, 0.5528, 0.8094], ["O", 0.3449, 0.1807, 0.9634], ["O", 0.9855, 0.4989, 0.9638], ["Dy", 0.792, 0.9864, 0.8638], ["La", 0.5292, 0.7451, 0.931], ["O", 0.6903, 0.6197, 0.7996], ["O", 0.1679, 0.8306, 0.6351], ["La", 0.8964, 0.7135, 0.8306], ["O", 0.6593, 0.3097, 0.9637], ["O", 0.242, 0.9556, 0.8501], ["La", 0.69, 0.2038, 0.8019], ["O", 0.7357, 0.9853, 0.9103], ["O", 0.9313, 0.5852, 0.7276], ["Dy", 0.3514, 0.794, 0.6656], ["O", 0.0014, 0.0109, 0.963], ["La", 0.9547, 0.8456, 0.9242], ["O", 0.5056, 0.5077, 0.6345], ["O", 0.9287, 0.8219, 0.6852], ["Dy", 0.676, 0.1371, 0.9329]]}, "structure_after_r2scan": {"lattice_angstrom": [[9.228, 5.328, 0.0], [-9.228, 5.328, 0.0], [0.0, 0.0, 45.827]], "sites_fractional": [["Si", 0.0005, 0.5039, 0.5983], ["Si", 0.1647, 0.832, 0.5995], ["Si", 0.9972, 0.9991, 0.5994], ["Si", 0.1686, 0.3319, 0.5879], ["Si", 0.3292, 0.6613, 0.5976], ["Si", 0.3333, 0.1651, 0.5989], ["Si", 0.5037, 0.5008, 0.5995], ["Si", 0.665, 0.8365, 0.5987], ["Si", 0.4938, 0.9935, 0.5988], ["Si", 0.6658, 0.3287, 0.5999], ["Si", 0.83, 0.6644, 0.5989], ["Si", 0.8377, 0.166, 0.5978], ["C", 0.1657, 0.6673, 0.5842], ["C", 0.3307, 0.9987, 0.5848], ["C", 0.1659, 0.1635, 0.5839], ["C", 0.3366, 0.4987, 0.5837], ["C", 0.4962, 0.8297, 0.5843], ["C", 0.5006, 0.3324, 0.5854], ["C", 0.666, 0.6681, 0.5849], ["C", 0.8337, 0.9997, 0.5842], ["C", 0.6662, 0.1627, 0.5856], ["C", 0.8312, 0.4974, 0.5852], ["C", 0.9983, 0.8321, 0.5855], ["C", 0.0021, 0.3363, 0.5838], ["Si", 0.1663, 0.6678, 0.5433], ["Si", 0.3331, 0.9995, 0.5436], ["Si", 0.1665, 0.165, 0.5421], ["Si", 0.3351, 0.5006, 0.542], ["Si", 0.4992, 0.8331, 0.5434], ["Si", 0.5009, 0.3332, 0.5439], ["Si", 0.6668, 0.6669, 0.5437], ["Si", 0.8327, 0.999, 0.5433], ["Si", 0.6658, 0.1651, 0.5439], ["Si", 0.8327, 0.4999, 0.5437], ["Si", 0.9992, 0.8327, 0.5439], ["Si", 0.9996, 0.3341, 0.5419], ["C", 0.1667, 0.5, 0.5294], ["C", 0.3333, 0.8333, 0.5294], ["C", 0.1667, 1.0, 0.5294], ["C", 0.3333, 0.3333, 0.5294], ["C", 0.5, 0.6667, 0.5294], ["C", 0.5, 0.1667, 0.5294], ["C", 0.6667, 0.5, 0.5294], ["C", 0.8333, 0.8333, 0.5294], ["C", 0.6667, 1.0, 0.5294], ["C", 0.8333, 0.3333, 0.5294], ["C", 0.0, 0.6667, 0.5294], ["C", 0.0, 0.1667, 0.5294], ["Si", 0.1667, 0.5, 0.4881], ["Si", 0.3333, 0.8333, 0.4881], ["Si", 0.1667, 1.0, 0.4881], ["Si", 0.3333, 0.3333, 0.4881], ["Si", 0.5, 0.6667, 0.4881], ["Si", 0.5, 0.1667, 0.4881], ["Si", 0.6667, 0.5, 0.4881], ["Si", 0.8333, 0.8333, 0.4881], ["Si", 0.6667, 1.0, 0.4881], ["Si", 0.8333, 0.3333, 0.4881], ["Si", 0.0, 0.6667, 0.4881], ["Si", 0.0, 0.1667, 0.4881], ["C", 0.1667, 0.6667, 0.4743], ["C", 0.3333, 0.0, 0.4743], ["C", 0.1667, 0.1667, 0.4743], ["C", 0.3333, 0.5, 0.4743], ["C", 0.5, 0.8333, 0.4743], ["C", 0.5, 0.3333, 0.4743], ["C", 0.6667, 0.6667, 0.4743], ["C", 0.8333, 0.0, 0.4743], ["C", 0.6667, 0.1667, 0.4743], ["C", 0.8333, 0.5, 0.4743], ["C", 0.0, 0.8333, 0.4743], ["C", 0.0, 0.3333, 0.4743], ["Si", 0.1667, 0.6667, 0.4332], ["Si", 0.3333, 0.0, 0.4332], ["Si", 0.1667, 0.1667, 0.4332], ["Si", 0.3333, 0.5, 0.4332], ["Si", 0.5, 0.8333, 0.4332], ["Si", 0.5, 0.3333, 0.4332], ["Si", 0.6667, 0.6667, 0.4332], ["Si", 0.8333, 0.0, 0.4332], ["Si", 0.6667, 0.1667, 0.4332], ["Si", 0.8333, 0.5, 0.4332], ["Si", 0.0, 0.8333, 0.4332], ["Si", 0.0, 0.3333, 0.4332], ["C", 1.0, 0.5, 0.4196], ["C", 0.1667, 0.8333, 0.4196], ["C", 0.0, 0.0, 0.4196], ["C", 0.1667, 0.3333, 0.4196], ["C", 0.3333, 0.6667, 0.4196], ["C", 0.3333, 0.1667, 0.4196], ["C", 0.5, 0.5, 0.4196], ["C", 0.6667, 0.8333, 0.4196], ["C", 0.5, 1.0, 0.4196], ["C", 0.6667, 0.3333, 0.4196], ["C", 0.8333, 0.6667, 0.4196], ["C", 0.8333, 0.1667, 0.4196], ["Si", 1.0, 0.5, 0.3782], ["Si", 0.1667, 0.8333, 0.3782], ["Si", 0.0, 0.0, 0.3782], ["Si", 0.1667, 0.3333, 0.3782], ["Si", 0.3333, 0.6667, 0.3782], ["Si", 0.3333, 0.1667, 0.3782], ["Si", 0.5, 0.5, 0.3782], ["Si", 0.6667, 0.8333, 0.3782], ["Si", 0.5, 1.0, 0.3782], ["Si", 0.6667, 0.3333, 0.3782], ["Si", 0.8333, 0.6667, 0.3782], ["Si", 0.8333, 0.1667, 0.3782], ["C", 0.1667, 0.6667, 0.3645], ["C", 0.3333, 0.0, 0.3645], ["C", 0.1667, 0.1667, 0.3645], ["C", 0.3333, 0.5, 0.3645], ["C", 0.5, 0.8333, 0.3645], ["C", 0.5, 0.3333, 0.3645], ["C", 0.6667, 0.6667, 0.3645], ["C", 0.8333, 0.0, 0.3645], ["C", 0.6667, 0.1667, 0.3645], ["C", 0.8333, 0.5, 0.3645], ["C", 0.0, 0.8333, 0.3645], ["C", 0.0, 0.3333, 0.3645], ["H", 0.1667, 0.6667, 0.3411], ["H", 0.3333, 0.0, 0.3411], ["H", 0.1667, 0.1667, 0.3411], ["H", 0.3333, 0.5, 0.3411], ["H", 0.5, 0.8333, 0.3411], ["H", 0.5, 0.3333, 0.3411], ["H", 0.6667, 0.6667, 0.3411], ["H", 0.8333, 0.0, 0.3411], ["H", 0.6667, 0.1667, 0.3411], ["H", 0.8333, 0.5, 0.3411], ["H", 0.0, 0.8333, 0.3411], ["H", 0.0, 0.3333, 0.3411], ["Si", 0.9963, 0.4988, 0.9999], ["Si", 0.1628, 0.8312, 0.9985], ["Si", 0.9999, 0.0019, 0.9995], ["Si", 0.1697, 0.3356, 0.9994], ["Si", 0.3337, 0.6676, 0.0003], ["Si", 0.3348, 0.1696, 0.9999], ["Si", 0.5019, 0.5052, 0.0002], ["Si", 0.6699, 0.8359, 0.0011], ["Si", 0.4987, 0.9982, 0.9999], ["Si", 0.6638, 0.3276, 0.9999], ["Si", 0.8311, 0.6674, 0.9995], ["Si", 0.8348, 0.1664, 0.0011], ["C", 0.1651, 0.6668, 0.013], ["C", 0.3314, 0.9993, 0.0126], ["C", 0.1674, 0.1679, 0.0132], ["C", 0.3336, 0.5012, 0.0138], ["C", 0.5003, 0.8338, 0.0138], ["C", 0.5009, 0.3355, 0.0133], ["C", 0.6677, 0.6683, 0.0142], ["C", 0.8356, 0.0016, 0.0145], ["C", 0.6659, 0.164, 0.014], ["C", 0.8299, 0.4988, 0.0132], ["C", 0.9991, 0.8338, 0.0128], ["C", 0.0018, 0.3348, 0.0133], ["Si", 0.1662, 0.6668, 0.0545], ["Si", 0.3326, 0.9995, 0.0544], ["Si", 0.1666, 0.1668, 0.0546], ["Si", 0.3331, 0.5, 0.0548], ["Si", 0.5, 0.8335, 0.0549], ["Si", 0.5003, 0.3339, 0.0547], ["Si", 0.6669, 0.6666, 0.055], ["Si", 0.834, 0.0002, 0.0552], ["Si", 0.6664, 0.1659, 0.055], ["Si", 0.8323, 0.4997, 0.0546], ["Si", 0.9998, 0.8334, 0.0544], ["Si", 0.0007, 0.3337, 0.0547], ["C", 0.1667, 0.5, 0.0686], ["C", 0.3333, 0.8333, 0.0686], ["C", 0.1667, 1.0, 0.0686], ["C", 0.3333, 0.3333, 0.0686], ["C", 0.5, 0.6667, 0.0686], ["C", 0.5, 0.1667, 0.0686], ["C", 0.6667, 0.5, 0.0686], ["C", 0.8333, 0.8333, 0.0686], ["C", 0.6667, 1.0, 0.0686], ["C", 0.8333, 0.3333, 0.0686], ["C", 0.0, 0.6667, 0.0686], ["C", 0.0, 0.1667, 0.0686], ["Si", 0.1667, 0.5, 0.1099], ["Si", 0.3333, 0.8333, 0.1099], ["Si", 0.1667, 1.0, 0.1099], ["Si", 0.3333, 0.3333, 0.1099], ["Si", 0.5, 0.6667, 0.1099], ["Si", 0.5, 0.1667, 0.1099], ["Si", 0.6667, 0.5, 0.1099], ["Si", 0.8333, 0.8333, 0.1099], ["Si", 0.6667, 1.0, 0.1099], ["Si", 0.8333, 0.3333, 0.1099], ["Si", 0.0, 0.6667, 0.1099], ["Si", 0.0, 0.1667, 0.1099], ["C", 0.1667, 0.6667, 0.1236], ["C", 0.3333, 0.0, 0.1236], ["C", 0.1667, 0.1667, 0.1236], ["C", 0.3333, 0.5, 0.1236], ["C", 0.5, 0.8333, 0.1236], ["C", 0.5, 0.3333, 0.1236], ["C", 0.6667, 0.6667, 0.1236], ["C", 0.8333, 0.0, 0.1236], ["C", 0.6667, 0.1667, 0.1236], ["C", 0.8333, 0.5, 0.1236], ["C", 0.0, 0.8333, 0.1236], ["C", 0.0, 0.3333, 0.1236], ["Si", 0.1667, 0.6667, 0.1648], ["Si", 0.3333, 0.0, 0.1648], ["Si", 0.1667, 0.1667, 0.1648], ["Si", 0.3333, 0.5, 0.1648], ["Si", 0.5, 0.8333, 0.1648], ["Si", 0.5, 0.3333, 0.1648], ["Si", 0.6667, 0.6667, 0.1648], ["Si", 0.8333, 0.0, 0.1648], ["Si", 0.6667, 0.1667, 0.1648], ["Si", 0.8333, 0.5, 0.1648], ["Si", 0.0, 0.8333, 0.1648], ["Si", 0.0, 0.3333, 0.1648], ["C", 1.0, 0.5, 0.1784], ["C", 0.1667, 0.8333, 0.1784], ["C", 0.0, 0.0, 0.1784], ["C", 0.1667, 0.3333, 0.1784], ["C", 0.3333, 0.6667, 0.1784], ["C", 0.3333, 0.1667, 0.1784], ["C", 0.5, 0.5, 0.1784], ["C", 0.6667, 0.8333, 0.1784], ["C", 0.5, 1.0, 0.1784], ["C", 0.6667, 0.3333, 0.1784], ["C", 0.8333, 0.6667, 0.1784], ["C", 0.8333, 0.1667, 0.1784], ["Si", 1.0, 0.5, 0.2198], ["Si", 0.1667, 0.8333, 0.2198], ["Si", 0.0, 0.0, 0.2198], ["Si", 0.1667, 0.3333, 0.2198], ["Si", 0.3333, 0.6667, 0.2198], ["Si", 0.3333, 0.1667, 0.2198], ["Si", 0.5, 0.5, 0.2198], ["Si", 0.6667, 0.8333, 0.2198], ["Si", 0.5, 1.0, 0.2198], ["Si", 0.6667, 0.3333, 0.2198], ["Si", 0.8333, 0.6667, 0.2198], ["Si", 0.8333, 0.1667, 0.2198], ["C", 0.1667, 0.6667, 0.2335], ["C", 0.3333, 0.0, 0.2335], ["C", 0.1667, 0.1667, 0.2335], ["C", 0.3333, 0.5, 0.2335], ["C", 0.5, 0.8333, 0.2335], ["C", 0.5, 0.3333, 0.2335], ["C", 0.6667, 0.6667, 0.2335], ["C", 0.8333, 0.0, 0.2335], ["C", 0.6667, 0.1667, 0.2335], ["C", 0.8333, 0.5, 0.2335], ["C", 0.0, 0.8333, 0.2335], ["C", 0.0, 0.3333, 0.2335], ["H", 0.1667, 0.6667, 0.2569], ["H", 0.3333, 0.0, 0.2569], ["H", 0.1667, 0.1667, 0.2569], ["H", 0.3333, 0.5, 0.2569], ["H", 0.5, 0.8333, 0.2569], ["H", 0.5, 0.3333, 0.2569], ["H", 0.6667, 0.6667, 0.2569], ["H", 0.8333, 0.0, 0.2569], ["H", 0.6667, 0.1667, 0.2569], ["H", 0.8333, 0.5, 0.2569], ["H", 0.0, 0.8333, 0.2569], ["H", 0.0, 0.3333, 0.2569], ["O", 0.0768, 0.3799, 0.7557], ["O", 0.1825, 0.0909, 0.9108], ["O", 0.8196, 0.656, 0.6346], ["La", 0.6893, 0.5645, 0.7452], ["O", 0.6135, 0.5247, 0.6951], ["O", 0.1606, 0.5612, 0.8517], ["O", 0.9427, 0.3149, 0.8107], ["Dy", 0.494, 0.3286, 0.6641], ["O", 0.3223, 0.1634, 0.6343], ["O", 0.1783, 0.3363, 0.963], ["O", 0.8537, 0.33, 0.9123], ["O", 0.4943, 0.9974, 0.9637], ["La", 0.2772, 0.9775, 0.8019], ["Dy", 0.133, 0.7693, 0.7395], ["O", 0.4863, 0.207, 0.8192], ["O", 0.5954, 0.4547, 0.9094], ["O", 0.5409, 0.7663, 0.8585], ["O", 0.3364, 0.6716, 0.9646], ["O", 0.9267, 0.8805, 0.8685], ["O", 0.1801, 0.8177, 0.6931], ["O", 0.9062, 0.314, 0.6897], ["O", 0.2258, 0.5595, 0.689], ["O", 0.8693, 0.1878, 0.6326], ["O", 0.0123, 0.0166, 0.6343], ["Dy", 0.3809, 0.359, 0.9335], ["La", 0.4145, 0.3655, 0.8032], ["O", 0.8291, 0.6681, 0.9634], ["O", 0.7947, 0.4713, 0.8458], ["O", 0.0038, 0.5011, 0.634], ["O", 0.6782, 0.8411, 0.9659], ["O", 0.2756, 0.6981, 0.754], ["La", 0.138, 0.5516, 0.7989], ["Dy", 0.6969, 0.7167, 0.6645], ["O", 0.4843, 0.9374, 0.8015], ["O", 0.999, 0.1812, 0.874], ["O", 0.4789, 0.9784, 0.6344], ["La", 0.3139, 0.5212, 0.7321], ["La", 0.0041, 0.1854, 0.9307], ["La", 0.9783, 0.1481, 0.7851], ["La", 0.5783, 0.7684, 0.8027], ["O", 0.0611, 0.7402, 0.7913], ["La", 0.0935, 0.3707, 0.6582], ["O", 0.6889, 0.1312, 0.8538], ["O", 0.357, 0.8234, 0.9106], ["Dy", 0.8629, 0.3392, 0.7344], ["O", 0.8393, 0.1654, 0.9654], ["O", 0.9778, 0.6588, 0.9102], ["O", 0.312, 0.6305, 0.6322], ["Dy", 0.7909, 0.4843, 0.9354], ["O", 0.1781, 0.1403, 0.8062], ["O", 0.1571, 0.8286, 0.9619], ["O", 0.4999, 0.1246, 0.9027], ["O", 0.6588, 0.3163, 0.6357], ["La", 0.5253, 0.9191, 0.7404], ["O", 0.289, 0.1967, 0.6929], ["La", 0.6799, 0.118, 0.6654], ["O", 0.8109, 0.9595, 0.8143], ["La", 0.4381, 0.9308, 0.8664], ["Dy", 0.3229, 0.0033, 0.9353], ["O", 0.5594, 0.7207, 0.7502], ["O", 0.5027, 0.5169, 0.9644], ["O", 0.5327, 0.886, 0.6923], ["O", 0.661, 0.3305, 0.7565], ["O", 0.3587, 0.337, 0.8572], ["Dy", 0.3469, 0.54, 0.8624], ["Dy", 0.1424, 0.9894, 0.6667], ["La", 0.9309, 0.3621, 0.8638], ["O", 0.4237, 0.3892, 0.7517], ["Dy", 0.1544, 0.1014, 0.8634], ["La", 0.9464, 0.6155, 0.6739], ["La", 0.5707, 0.3159, 0.8695], ["Dy", 0.4307, 0.2078, 0.7293], ["O", 0.7617, 0.1151, 0.7569], ["O", 0.3247, 0.9956, 0.7495], ["O", 0.6657, 0.8501, 0.6339], ["La", 0.1556, 0.6078, 0.929], ["O", 0.3098, 0.5008, 0.9094], ["O", 0.573, 0.2118, 0.6957], ["O", 0.3499, 0.5441, 0.8106], ["O", 0.343, 0.1775, 0.9639], ["O", 0.9844, 0.4975, 0.9643], ["Dy", 0.7861, 0.9797, 0.864], ["La", 0.5262, 0.739, 0.9312], ["O", 0.6759, 0.6079, 0.8001], ["O", 0.1632, 0.8275, 0.6356], ["La", 0.8856, 0.7026, 0.831], ["O", 0.6594, 0.3074, 0.9642], ["O", 0.2393, 0.9525, 0.8512], ["La", 0.6783, 0.1889, 0.8024], ["O", 0.7329, 0.9791, 0.9107], ["O", 0.9211, 0.5733, 0.7282], ["Dy", 0.3348, 0.7847, 0.6649], ["O", 0.9992, 0.0072, 0.9635], ["La", 0.9508, 0.8412, 0.9251], ["O", 0.5072, 0.506, 0.6352], ["O", 0.9133, 0.8119, 0.6851], ["Dy", 0.6732, 0.1309, 0.9333]]}, "definitions": "The barrier for holes is the channel's valence edge less the insulator's, and that for electrons is the insulator's conduction edge less the channel's. By our own rule, the glass's valence edge passes over one filled level for every 20 anions, which in oxides usually puts it 0.2 to 0.7 eV under the highest, and with nitrogen can put it further. Its conduction edge passes over up to as many empty levels that are spread over fewer than ten atoms.", "notes_on_the_results": {"caveats": ["Half or more of this design's stacks partly crystallised, so its mean barriers aren't those of a wholly amorphous insulator."]}, "run_times": ["r²SCAN and HSE06 on the channel's crystal in our DFT code (8 atoms): 8 s on 16 vCPUs (Intel Xeon).", "melt, quench and vibrations of the glass with PET-MAD, 6 runs (95 atoms): 2,248 to 2,286 s each on 4 vCPUs (AMD EPYC).", "r²SCAN relaxation of the glass in our DFT code, 6 runs (95 atoms): 242 to 998 s each on 16 vCPUs (AMD EPYC, Intel Xeon).", "levels of the glass in our DFT code, once with HSE06 and twice with dielectric-dependent PBE0, 6 runs (95 atoms): 350 to 431 s each on 16 vCPUs (AMD EPYC, Intel Xeon).", "melt and quench of the insulator on the channel with PET-MAD, 10 runs (265 atoms): 648 to 1,940 s each on 16 vCPUs (AMD EPYC, Intel Xeon).", "r²SCAN relaxation of the stack in our DFT code, 10 runs (361 atoms): 210 to 653 s each on 16 vCPUs (AMD EPYC, Intel Xeon)."]}